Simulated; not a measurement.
{"series": "Core levels after adsorption of substituted benzenes on Si(100)-(2×1), with one OH and one H on each dimer, and every OH on the same side of the row", "what_changes": "the substituent", "about": "These values are gathered from the members' own records, and the series may have further members that aren't given here. A pair of members is compared in the methods that have both. The methods disagree on it if two put it in opposite orders, each by more than any stated margin, and it's otherwise too close to tell if one is within that margin. Signs are counted likewise. A percentage is null where the mean size is within the margin. Agreement between methods doesn't show that they're right.", "quantities": [{"quantity": "shift of the named atom's line from the free molecule's, in eV", "methods_and_checks": ["Plane-wave PAW DFT in VASP 6.6.1, as the difference of total energies with and without a core hole, corrected on a surface for the hole's periodic images. Each functional takes the same structure, which r²SCAN+rVV10 in our DFT code relaxed, mostly from a learned potential's proposal. Each element's binding energies are tied to one measured line, so the functionals' agreement on their size shows little, and it's their changes between members that test them. The runs have a frozen core, and on our test molecules r²SCAN's 2p shifts of Al, Si, P and S were on average 6 to 7% larger than all-electron PySCF's, by up to 0.6 eV, and some metals' were off by as large a share or more. A small shift whose initial- and final-state parts nearly cancel can be off by a larger one. A member with unlike atoms of an element gives the sort that its note names. Unless the quantity names an element, that atom can be of another element from one member to the next, as the one that binds comes first. Outside metals each face has its own zero, its vacuum level, so a change of binding energy between faces includes that of their potentials, and spectra wouldn't show it as it stands. Members can differ in their site and coverage, and their own records have the known errors."], "members": [{"member": "aniline", "note": "1s of N in aniline (which has no bond to the surface), bonded to 2 H and C; counted from free aniline's N bonded to 2 H and C", "r²SCAN": -0.93, "HSE06": -0.9, "PBEsol": -0.95}, {"member": "benzaldehyde", "note": "1s of O in benzaldehyde (which has no bond to the surface), bonded to C; counted from free benzaldehyde's O bonded to C; its own record has a doubt; its sort is unchecked against measurements. Its energy was slow to settle, probably as electrons drifted into a level that the hole pulls down, so every functional's value may include some or all of that transfer. Its values, but for PBEsol's, are from a second start, which stops sooner, with less transfer of electrons, and where a transfer is real the first may be the better.", "HSE06": -0.2, "PBEsol": -0.17}]}, {"quantity": "C 1s binding energy from the clean face's vacuum level, in eV", "methods_and_checks": ["Plane-wave PAW DFT in VASP 6.6.1, as the difference of total energies with and without a core hole, corrected on a surface for the hole's periodic images. Each functional takes the same structure, which r²SCAN+rVV10 in our DFT code relaxed, mostly from a learned potential's proposal. Each element's binding energies are tied to one measured line, so the functionals' agreement on their size shows little, and it's their changes between members that test them. The runs have a frozen core, and on our test molecules r²SCAN's 2p shifts of Al, Si, P and S were on average 6 to 7% larger than all-electron PySCF's, by up to 0.6 eV, and some metals' were off by as large a share or more. A small shift whose initial- and final-state parts nearly cancel can be off by a larger one. A member with unlike atoms of an element gives the sort that its note names. Unless the quantity names an element, that atom can be of another element from one member to the next, as the one that binds comes first. Outside metals each face has its own zero, its vacuum level, so a change of binding energy between faces includes that of their potentials, and spectra wouldn't show it as it stands. Members can differ in their site and coverage, and their own records have the known errors."], "members": [{"member": "aniline", "note": "1s of C in aniline (which has no bond to the surface), bonded to 2 C and N", "r²SCAN": 290.47, "HSE06": 290.54, "PBEsol": 290.5}, {"member": "benzaldehyde", "note": "1s of C in benzaldehyde (which has no bond to the surface), bonded to H, O and C; its own record has a doubt; its sort is unchecked against measurements. Its energy was slow to settle, probably as electrons drifted into a level that the hole pulls down, so every functional's value may include some or all of that transfer.", "r²SCAN": 291.21, "HSE06": 291.68, "PBEsol": 291.14}], "agreement": {"margin": 0.1, "all methods": {"on_each_member's_sign": {"agree": 2, "disagree": 0}, "on_each_pair's_order": {"agree": 1, "disagree": 0}}, "HSE06 against r²SCAN": {"on_each_member's_sign": {"agree": 2, "disagree": 0}, "on_each_pair's_order": {"agree": 1, "disagree": 0}, "mean_difference": 0.27, "mean_absolute_difference_as_percent_of_the_mean_size": 0.1, "mean_absolute_difference_in_changes_between_members_as_percent_of_their_mean_size": 54.1}, "PBEsol against r²SCAN": {"on_each_member's_sign": {"agree": 2, "disagree": 0}, "on_each_pair's_order": {"agree": 1, "disagree": 0}, "mean_difference": -0.02, "mean_absolute_difference_as_percent_of_the_mean_size": 0.0, "mean_absolute_difference_in_changes_between_members_as_percent_of_their_mean_size": 13.5}}}]}